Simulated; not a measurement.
{"formula": "PuRu3C", "space_group": "Pm-3m", "property": "orbital make-up of the electronic states", "method": {"name": "r²SCAN, with Löwdin's projections of the states", "program": "our DFT code", "known_error": "In our tests on 61 crystals, our DFT code and VASP agreed within 0.05 eV on a centre and 1 point on a share nine times in ten, but another choice of orbitals often changes a share by 10 to 60% of itself, and typically moves a centre by 0.1 eV, or by 0.3 for an early metal's d and 0.7 for a metal's p."}, "notes": ["Our DFT code projects the states on free atoms' orbitals, made orthogonal by Löwdin's method, and our own script averages over energy, so counts and shares are approximate.", "A shell's centre is the mean energy of the middle 80% of its filled states, over all its element's atoms, and its marks are the means around their 10% and 90% points. Its count includes its share of the bonds, so a formally empty shell has one too.", "Energies are from the Fermi level, and states are counted down to −12 eV, or −17 for Pu 6d and C 2p. A shell may have gaps between its marks, so its centre is a mean and needn't be a level. Weight in a distant band can pull a mark far out, and the centre too.", "In reality the 5f states of Pu are much changed by spin–orbit coupling and by correlation, which are left out, so their figures are only a rough guide.", "Densities of states are of both spins, and are converged to about 5%, except beside narrow peaks and in dips. Those at the Fermi level are averaged over about 0.1 eV, so beside a steep edge they take in its tail.", "The rest of the states lies in shells that aren't named, such as most elements' outer s, or in no orbital, as between the atoms. Most metals' empty p shells aren't projected on, so their neighbours' counts and shares take in part of that weight.", "The d shell of Pu is wide enough to take in part of the neighbours' states, so its weight in the filled states and at the Fermi level can be too high.", "The remaining notes are on the crystal's structure and ground state.", "A partly filled 5f shell has several states in r²SCAN, and a calculation can end in one that is up to 0.1 eV per atom above the lowest, with another gap and another ranking of the magnetic orders. In our tests, r²SCAN's volumes for metals with moments on plutonium ran from 6% too small to 10% too large.", "The ground state's moments on plutonium are the spins alone, without the orbital moments that spin–orbit coupling brings. The real moments on plutonium, and their order, may be quite different, and in many such metals they vanish.", "DFT can miss strong correlation in the 5f bands of plutonium, so the real states at the Fermi level may be quite different.", "r²SCAN can give a metal moments that are too large, or that the real one lacks, and can choose the wrong order."], "caution": "The crystal's structure or ground state is in some doubt; see the notes after the results.", "structure": {"cell": {"a": 4.147}, "sites": [["Pu", "1a", 0, 0, 0], ["Ru", "3c", 0, 0.5, 0.5], ["C", "1b", 0.5, 0.5, 0.5]], "relaxed_in": "r²SCAN", "starting_structure": "a calculated one from the Materials Project"}, "values": {"filled_shells": {"Pu 6d": {"electrons_per_atom": 2.6, "centre_eV": -3.1, "lower_mark_eV": -5.8, "upper_mark_eV": -1.1}, "Pu 5f": {"electrons_per_atom": 5.1, "centre_eV": -1.51, "lower_mark_eV": -2.9, "upper_mark_eV": -0.7}, "Ru 4d": {"electrons_per_atom": 7.0, "centre_eV": -2.73, "lower_mark_eV": -5.5, "upper_mark_eV": -0.9}, "C 2p": {"electrons_per_atom": 3.1, "centre_eV": -5.66, "lower_mark_eV": -7.3, "upper_mark_eV": -2.7}}, "states_at_the_fermi_level_per_eV_per_atom": 0.43, "mean_states_per_eV_per_atom_in_ranges_from_the_fermi_level": {"−1.5 to 0 eV": 1.01, "−0.3 to 0 eV": 0.38, "0 to 0.3 eV": 0.75, "0 to 1.5 eV": 0.85}, "shares_at_the_fermi_level_percent": {"Ru 4d": 66, "Pu 5f": 23, "Pu 6d": 4, "C 2p": 1, "the rest": 5}, "states_at_the_fermi_level_per_eV_per_atom_of_its_element": {"Pu 6d": 0.079, "Pu 5f": 0.5, "Ru 4d": 0.48, "C 2p": 0.028}}, "ground_state": {"method": "r²SCAN", "program": "our DFT code", "energy_above_hull_meV_per_atom": 0, "magnetic_order": "antiferromagnetic", "kind_of_order_is_decided_in_this_method": false}, "notes_on_the_results": {"notes": ["Within 1.5 eV of the Fermi level the density of states, per eV and atom and averaged over about 0.1 eV, is highest (2.46) at the lower end of that range. Within 1.5 eV of the Fermi level it is lowest (0.13) at +1.00 eV.", "The remaining notes are on the crystal's structure and ground state.", "The magnetic order is undecided, since the lowest states are too close to rank with confidence."]}, "run_times": {"this_property": ["Our DFT code, r²SCAN single point with density of states (10 atoms, 324 k-points, 1,936-point k-mesh for the density of states, spin-polarised): 50 s on 16 vCPUs (AMD EPYC)."]}}